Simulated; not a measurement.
{"series": "Metals at charge +2 in organosilicate glass (SiCOH) with one methyl group to three Si", "what_changes": "the metal", "about": "These values are gathered from the members' own records, and the series may have further members that aren't given here. A pair of members is compared in the methods that have both. The methods disagree on it if two put it in opposite orders, each by more than any stated margin, and it's otherwise too close to tell if one is within that margin. Signs are counted likewise. A percentage is null where the mean size is within the margin. Agreement between methods doesn't show that they're right.", "quantities": [{"quantity": "the barrier to moving 10 Å from the lowest site, in eV", "methods_and_checks": ["Plane-wave PAW DFT, at Γ, as means over one to four periodic amorphous cells. The cells were quenched by a learned potential, or built by bond switching with an assumed chemistry and annealed by one, and then relaxed by DFT. r²SCAN found the structures. The other methods are single points at its lowest sites and its one or two highest tops, and may themselves prefer others. DD-PBE0 is PBE0 with 1/ε∞ of exact exchange. The guest is one added atom, and a charge is the whole cell's. The barriers missed their check, as singly charged ions' barriers in SiO₂ and As₂Se₃ were about a quarter too low, and most other films and charges are unchecked. Cells scatter by about 20%, and barriers over 2.8 eV are usually too high, as lower chains are missed."], "members": [{"member": "Mg", "note": "r²SCAN's cells give 1.49, 2.16 and 1.64.", "r²SCAN+rVV10": 1.78, "PBEsol": 1.65, "HSE06": 1.71, "DD-PBE0": 1.74}, {"member": "Ca", "r²SCAN": 1.25, "r²SCAN+rVV10": 1.26, "PBEsol": 1.23, "HSE06": 1.25, "DD-PBE0": 1.33}, {"member": "Sr", "r²SCAN": 1.23, "r²SCAN+rVV10": 1.25, "PBEsol": 1.12, "HSE06": 1.17, "DD-PBE0": 1.21}, {"member": "Ba", "PBEsol": 1.14, "DD-PBE0": 1.14}]}]}